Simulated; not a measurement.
{"formula": "Na2Cd2Se2S", "space_group": "C2/m", "property": "relaxed structure and formation energy", "method": {"name": "r²SCAN+rVV10", "program": "dft"}, "notes": ["A learned potential took the relaxation's first steps, and DFT finished it. No distortion of lower symmetry was looked for, except any that an order of spins or orbitals brings, so the crystal may be unstable against one.", "The hull is built from a list of measured and predicted phases of these elements, in the same method. Most of those were relaxed by a learned potential and then loosely by DFT, which in a few left the potential's cell as it was.", "The formation energy is relative to bcc Na, hcp Cd, trigonal Se and orthorhombic S₈.", "Our list of phases has no other structure of this formula, so none was compared.", "The gap in r²SCAN+rVV10 is typically 20 to 30% too narrow, by our tests."], "structure": {"cell": {"a": 13.707, "b": 4.171, "c": 7.098, "beta": 115.62}, "sites": [["Na", "4i", 0.4071, 0, 0.1375], ["Cd", "4i", 0.1813, 0, 0.3039], ["Se", "4i", 0.1947, 0, 0.6941], ["S", "2a", 0, 0, 0]], "relaxed_in": "r²SCAN+rVV10", "before_relaxation": {"source": "a calculated one from the Alexandria database", "space_group": "C2/m", "cell": {"a": 13.875, "b": 4.24, "c": 7.228, "beta": 115.03}, "sites": [["Na", "4i", 0.4042, 0, 0.1276], ["Cd", "4i", 0.1794, 0, 0.3048], ["Se", "4i", 0.1976, 0, 0.6949], ["S", "2a", 0, 0, 0]]}}, "values": {"formation_energy_eV_per_atom": -0.949, "energy_above_hull_meV_per_atom": 51, "cohesive_energy_eV_per_atom": 2.86, "band_gap_eV": 1.69, "gap_is_direct": true, "least_direct_gap_eV": 1.69, "density_g_per_cm3": 4.18, "volume_Å3_per_atom": 26.13, "magnetic_order": "none", "dimensions_of_bonding": 3, "is_polar": false, "nearest_neighbours_Å": {"Cd–S": 2.49, "Cd–Se": 2.69, "Na–S": 2.83}, "neighbours": {"Na": "2 S at 2.83 Å and 3 Se (2 at 3.03 and 1 at 3.23 Å) [NaS₂Se₃ square pyramid]", "Cd": "1 S at 2.49 Å and 3 Se (2 at 2.69 and 1 at 2.70 Å) [CdSSe₃ tetrahedron, angles 102 to 119°]", "Se": "3 Cd (2 at 2.69 and 1 at 2.70 Å) and 3 Na (2 at 3.03 and 1 at 3.23 Å)", "S": "2 Cd at 2.49 Å (180° apart) and 4 Na at 2.83 Å"}, "shortest_distances_of_other_pairs_Å": {"Cd–Cd": 3.33, "Na–Cd": 3.51, "Na–Na": 3.82}, "lowest_mixture_of_other_formulas": [{"formula": "Na4Cd3Se5", "space_group": "Pnma", "share_of_atoms": 0.686, "formation_energy_eV_per_atom": -1.028, "structure_is_from": "the Materials Project"}, {"formula": "Na4Cd3S5", "space_group": "Pnma", "share_of_atoms": 0.171, "formation_energy_eV_per_atom": -1.069, "structure_is_by_analogy": true}, {"formula": "CdS", "space_group": "P6_3mc", "share_of_atoms": 0.143, "formation_energy_eV_per_atom": -0.786, "structure_is_from": "the Materials Project"}], "energy_above_that_mixture_meV_per_atom": 51}, "notes_on_the_results": {"notes": ["Through its 3 Se and 2 S, Na shares edges with 5 Na and 3 Cd, and corners with 2 Na (Na–S–Na 180°) and 7 Cd. Through its 3 Se and 1 S, Cd shares edges with 3 Na and 2 Cd, and corners with 7 Na and 3 Cd (Cd–Se/S–Cd 102 to 180°).", "No moments survive from a start with parallel spins.", "The band gap is direct, at Γ."], "on_the_method": {"known_error": "On compounds with a large volume per atom in our tests, it missed measured formation enthalpies by 0.06 eV per atom and volumes by 1.7% on average. Its competing phases and elements may have used any of our builds. Put on one zero, their energies agreed within 0.13 meV per atom in nine of ten, but about one magnetic run in fifty ended in another state."}}, "run_times": {"relaxation_and_ground_state": ["The learned potential PET-MAD, first guess at the structure, which DFT may not use (7 atoms): 16 s on 4 vCPUs (AMD EPYC).", "r²SCAN+rVV10 single point, 2 runs (7 atoms): 7 s (48 k-points, spin-polarised) and 20 s (225 k-points) on 4 vCPUs.", "r²SCAN+rVV10 relaxation (7 atoms, 48 k-points, 5 steps): 18 s on 4 vCPUs (Intel Xeon).", "r²SCAN+rVV10 single point with band energies (7 atoms, 60 k-points, bands at 106 k-points): 8 s on 16 vCPUs (Intel Xeon).", "r²SCAN+rVV10 single point with band energies (7 atoms, 60 k-points, bands at 5 k-points): 10 s on 4 vCPUs (Intel Xeon).", "Together these used 6.9 vCPU-minutes."]}}